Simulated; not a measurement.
{"material": "Si₀.₀₆₂₅Ge₀.₉₃₇₅/Si₀.₃₇₅Ge₀.₅₆₂₅Sn₀.₀₆₂₅ on Ge(110)", "family": "junctions of silicon, germanium and tin", "design": {"substrate": "Ge", "face": "110", "first": "Si0.0625Ge0.9375", "second": "Si0.375Ge0.5625Sn0.0625"}, "junction": "Si₀.₀₆₂₅Ge₀.₉₃₇₅/Si₀.₃₇₅Ge₀.₅₆₂₅Sn₀.₀₆₂₅ on Ge(110)", "substrate": "Ge", "face": "110", "method": "VASP. Each layer is strained to the substrate's lattice and relaxed in r²SCAN+rVV10. Its band edges are HSE06's, plus the shift that spin–orbit coupling gives the valence edge in r²SCAN. A superlattice of the two, relaxed in r²SCAN, lines them up. An alloy's conduction edge is the centre of its lowest unfolded valley. Its valence edge comes from the centre of its cell's three top levels, split again by the standard three-band formula, with its parents' calculated splitting under this strain and the cell's own strength of spin–orbit coupling.", "check_against_measurements": {"summary": "Against 19 measured junctions on (001), the barrier for holes missed by 0.10 eV on average, which passed narrowly. Most were measured by only one laboratory each, 17 have pure silicon as one side, and only three differ in tin, by up to 10%. The four barriers for electrons all join silicon to alloys with at most 35% germanium, so those in germanium-rich or tin alloys are unchecked, as are junctions of germanium with its tin alloys, the (110) face and the gaps.", "properties": {"barrier for holes": {"bar": "met", "least_change_taken_as_resolved": "0.2 eV"}, "barrier for electrons": {"bar": "missed, with only four measured junctions against the six needed, though those were 0.05 eV off on average", "least_change_taken_as_resolved": "0.2 eV"}}}, "limits": "The atoms are at rest and the interfaces abrupt. Each layer is taken as coherent and uniform, whether or not it could be grown so. This method's gaps are mostly too small, by up to about 0.3 eV in cubic III–V compounds, 0.5 in cubic II–VI ones and 0.9 in ZnO, so it can close a narrow gap that is really open. Against the centre of the top levels in cells of 256 atoms, in r²SCAN without spin–orbit coupling, an alloy's valence edge was mostly within 0.04 eV, but up to 0.12 too low in alloys of very unlike anions, whose highest, partly localised level lay up to 0.18 above it. The small cell also mixes the valleys, so the conduction edge can lie 0.3 eV above the cell's lowest level, and is then uncertain by about 0.1.", "definition": "A barrier is the step in energy that a carrier meets in passing from the first layer into the second, as the mean of the superlattice's two interfaces. For electrons it is the second layer's conduction edge less the first's, and for holes the first layer's valence edge less the second's.", "barriers_eV": {"HSE06": {"electrons": -0.015, "holes": 0.117}, "HSE06 with spin–orbit coupling": {"electrons": -0.015, "holes": 0.134}}, "alignment_as_calculated": "of type II, with electrons in the second layer and holes in the first, whose edges lie 0.72 eV apart, though its smaller barrier is near enough to zero for the method's error to change the type", "first_layer": {"material": "Si0.0625Ge0.9375", "cell": "one special quasirandom structure of 32 atoms", "unstrained_a_by_Vegards_law_A": 5.637, "mean_strain_in_plane_percent": 0.23, "strain_along_growth_axis_percent": -0.13, "mean_tensile_stress_in_plane_GPa": 0.5, "mean_bond_lengths_A": {"Ge–Ge": 2.448, "Si–Ge": 2.41}, "band_gap_eV": {"HSE06": 0.823, "HSE06 with spin–orbit coupling": 0.74}, "HSE06_valleys_above_conduction_edge_eV": {"L": [0.0, 0.0, 0.04, 0.04], "Δ": [0.2, 0.2, 0.21], "Γ": [0.2], "X": [0.38, 0.35, 0.35]}, "splitting_of_top_two_valence_bands_from_its_parents_under_this_strain_eV": 0.018, "small_cells_own_highest_level_above_the_valence_edge_eV": 0.002, "structure_before_relaxing": {"cell_A": [[7.99, 0.0, 0.0], [0.0, 11.3, 0.0], [0.0, 0.0, 7.961]], "symbols": ["Ge", "Si", "Ge", "Ge", "Ge", "Ge", "Ge", "Ge", "Ge", "Ge", "Ge", "Ge", "Ge", "Ge", "Ge", "Si", "Ge", "Ge", "Ge", "Ge", "Ge", "Ge", "Ge", "Ge", "Ge", "Ge", "Ge", "Ge", "Ge", "Ge", "Ge", "Ge"], "positions_A": [[0.0, 0.0, 0.995], [0.0, 1.412, 2.985], [1.998, 2.825, 2.985], [1.998, 4.238, 0.995], [0.0, 0.0, 4.976], [0.0, 1.412, 6.966], [1.998, 2.825, 6.966], [1.998, 4.238, 4.976], [0.0, 5.65, 0.995], [0.0, 7.062, 2.985], [1.998, 8.475, 2.985], [1.998, 9.888, 0.995], [0.0, 5.65, 4.976], [0.0, 7.062, 6.966], [1.998, 8.475, 6.966], [1.998, 9.888, 4.976], [3.995, 0.0, 0.995], [3.995, 1.412, 2.985], [5.993, 2.825, 2.985], [5.993, 4.238, 0.995], [3.995, 0.0, 4.976], [3.995, 1.412, 6.966], [5.993, 2.825, 6.966], [5.993, 4.238, 4.976], [3.995, 5.65, 0.995], [3.995, 7.062, 2.985], [5.993, 8.475, 2.985], [5.993, 9.888, 0.995], [3.995, 5.65, 4.976], [3.995, 7.062, 6.966], [5.993, 8.475, 6.966], [5.993, 9.888, 4.976]]}, "structure_after_relaxing": {"cell_A": [[7.99, 0.0, 0.0], [0.0, 11.3, 0.0], [0.0, 0.0, 7.962]], "symbols": ["Ge", "Si", "Ge", "Ge", "Ge", "Ge", "Ge", "Ge", "Ge", "Ge", "Ge", "Ge", "Ge", "Ge", "Ge", "Si", "Ge", "Ge", "Ge", "Ge", "Ge", "Ge", "Ge", "Ge", "Ge", "Ge", "Ge", "Ge", "Ge", "Ge", "Ge", "Ge"], "positions_A": [[0.001, 0.022, 1.023], [0.004, 1.407, 2.99], [1.97, 2.801, 2.986], [1.993, 4.232, 1.0], [0.028, -0.001, 4.949], [0.005, 1.407, 6.962], [1.997, 2.824, 6.967], [1.993, 4.232, 4.972], [0.005, 5.656, 0.995], [0.005, 7.07, 2.99], [1.998, 8.497, 3.013], [1.993, 9.895, 0.999], [-0.0, 5.649, 4.976], [0.005, 7.071, 6.962], [1.993, 8.503, 6.939], [1.994, 9.895, 4.971], [3.995, -0.002, 0.996], [3.99, 1.407, 2.99], [6.02, 2.794, 2.99], [5.997, 4.232, 1.0], [3.968, -0.024, 4.975], [3.991, 1.407, 6.962], [5.993, 2.817, 6.962], [5.997, 4.232, 4.972], [3.99, 5.648, 1.0], [3.99, 7.07, 2.99], [5.993, 8.473, 2.986], [5.998, 9.895, 0.999], [3.995, 5.642, 4.972], [3.991, 7.07, 6.962], [5.997, 8.48, 6.966], [5.997, 9.895, 4.972]]}}, "second_layer": {"material": "Si0.375Ge0.5625Sn0.0625", "cell": "one special quasirandom structure of 32 atoms", "unstrained_a_by_Vegards_law_A": 5.623, "mean_strain_in_plane_percent": 0.48, "strain_along_growth_axis_percent": -0.35, "mean_tensile_stress_in_plane_GPa": 1.0, "mean_bond_lengths_A": {"Ge–Ge": 2.451, "Ge–Sn": 2.569, "Si–Ge": 2.419, "Si–Si": 2.379, "Si–Sn": 2.54}, "band_gap_eV": {"HSE06": 0.925, "HSE06 with spin–orbit coupling": 0.859}, "HSE06_valleys_above_conduction_edge_eV": {"Δ": [0.02, 0.02, 0.0], "X": [0.11, 0.15, 0.05], "L": [0.14, 0.09, 0.22, 0.2], "Γ": [0.72]}, "splitting_of_top_two_valence_bands_from_its_parents_under_this_strain_eV": 0.041, "small_cells_own_highest_level_above_the_valence_edge_eV": 0.013, "structure_before_relaxing": {"cell_A": [[7.99, 0.0, 0.0], [0.0, 11.3, 0.0], [0.0, 0.0, 7.929]], "symbols": ["Ge", "Ge", "Ge", "Ge", "Ge", "Ge", "Si", "Ge", "Ge", "Ge", "Ge", "Si", "Si", "Si", "Si", "Ge", "Ge", "Ge", "Ge", "Si", "Ge", "Sn", "Si", "Ge", "Si", "Si", "Ge", "Si", "Si", "Ge", "Si", "Sn"], "positions_A": [[0.0, 0.0, 0.991], [0.0, 1.412, 2.973], [1.998, 2.825, 2.973], [1.998, 4.238, 0.991], [0.0, 0.0, 4.956], [0.0, 1.412, 6.938], [1.998, 2.825, 6.938], [1.998, 4.238, 4.956], [0.0, 5.65, 0.991], [0.0, 7.062, 2.973], [1.998, 8.475, 2.973], [1.998, 9.888, 0.991], [0.0, 5.65, 4.956], [0.0, 7.062, 6.938], [1.998, 8.475, 6.938], [1.998, 9.888, 4.956], [3.995, 0.0, 0.991], [3.995, 1.412, 2.973], [5.993, 2.825, 2.973], [5.993, 4.238, 0.991], [3.995, 0.0, 4.956], [3.995, 1.412, 6.938], [5.993, 2.825, 6.938], [5.993, 4.238, 4.956], [3.995, 5.65, 0.991], [3.995, 7.062, 2.973], [5.993, 8.475, 2.973], [5.993, 9.888, 0.991], [3.995, 5.65, 4.956], [3.995, 7.062, 6.938], [5.993, 8.475, 6.938], [5.993, 9.888, 4.956]]}, "structure_after_relaxing": {"cell_A": [[7.99, 0.0, 0.0], [0.0, 11.3, 0.0], [0.0, 0.0, 7.924]], "symbols": ["Ge", "Ge", "Ge", "Ge", "Ge", "Ge", "Si", "Ge", "Ge", "Ge", "Ge", "Si", "Si", "Si", "Si", "Ge", "Ge", "Ge", "Ge", "Si", "Ge", "Sn", "Si", "Ge", "Si", "Si", "Ge", "Si", "Si", "Ge", "Si", "Sn"], "positions_A": [[0.002, -0.059, 0.981], [0.013, 1.432, 2.941], [1.997, 2.861, 2.949], [2.011, 4.287, 0.974], [0.08, 0.085, 4.966], [0.014, 1.498, 6.968], [1.921, 2.941, 6.948], [1.982, 4.307, 4.966], [-0.01, 5.649, 0.972], [0.009, 7.017, 2.978], [2.01, 8.426, 2.944], [1.986, 9.823, 0.975], [-0.001, 5.704, 4.98], [0.009, 7.069, 6.942], [1.974, 8.448, 6.962], [1.978, 9.841, 4.969], [3.998, -0.145, 1.045], [3.981, 1.414, 2.934], [5.993, 2.859, 2.942], [5.985, 4.281, 0.975], [3.905, -0.002, 4.882], [3.989, 1.48, 6.959], [6.075, 2.942, 6.96], [6.009, 4.306, 4.967], [4.007, 5.629, 1.002], [3.985, 6.992, 2.949], [5.974, 8.355, 2.867], [6.008, 9.812, 0.977], [3.996, 5.68, 4.945], [3.984, 7.048, 6.962], [6.016, 8.377, 7.042], [6.004, 9.843, 4.966]]}}, "superlattice_before_relaxing": {"cell_A": [[7.99, 0.0, 0.0], [0.0, 11.3, 0.0], [0.0, 0.0, 31.772]], "symbols": ["Ge", "Si", "Ge", "Ge", "Ge", "Ge", "Ge", "Ge", "Ge", "Ge", "Ge", "Ge", "Ge", "Ge", "Ge", "Si", "Ge", "Ge", "Ge", "Ge", "Ge", "Ge", "Ge", "Ge", "Ge", "Ge", "Ge", "Ge", "Ge", "Ge", "Ge", "Ge", "Ge", "Si", "Ge", "Ge", "Ge", "Ge", "Ge", "Ge", "Ge", "Ge", "Ge", "Ge", "Ge", "Ge", "Ge", "Si", "Ge", "Ge", "Ge", "Ge", "Ge", "Ge", "Ge", "Ge", "Ge", "Ge", "Ge", "Ge", "Ge", "Ge", "Ge", "Ge", "Ge", "Ge", "Ge", "Ge", "Ge", "Ge", "Si", "Ge", "Ge", "Ge", "Ge", "Si", "Si", "Si", "Si", "Ge", "Ge", "Ge", "Ge", "Si", "Ge", "Sn", "Si", "Ge", "Si", "Si", "Ge", "Si", "Si", "Ge", "Si", "Sn", "Ge", "Ge", "Ge", "Ge", "Ge", "Ge", "Si", "Ge", "Ge", "Ge", "Ge", "Si", "Si", "Si", "Si", "Ge", "Ge", "Ge", "Ge", "Si", "Ge", "Sn", "Si", "Ge", "Si", "Si", "Ge", "Si", "Si", "Ge", "Si", "Sn"], "positions_A": [[0.001, 0.022, 1.023], [0.004, 1.407, 2.99], [1.97, 2.801, 2.986], [1.993, 4.232, 1.0], [0.028, 11.299, 4.949], [0.005, 1.407, 6.962], [1.997, 2.824, 6.967], [1.993, 4.232, 4.972], [0.005, 5.656, 0.995], [0.005, 7.07, 2.99], [1.998, 8.497, 3.013], [1.993, 9.895, 0.999], [7.99, 5.649, 4.976], [0.005, 7.071, 6.962], [1.993, 8.503, 6.939], [1.994, 9.895, 4.971], [3.995, 11.298, 0.996], [3.99, 1.407, 2.99], [6.02, 2.794, 2.99], [5.997, 4.232, 1.0], [3.968, 11.276, 4.975], [3.991, 1.407, 6.962], [5.993, 2.817, 6.962], [5.997, 4.232, 4.972], [3.99, 5.648, 1.0], [3.99, 7.07, 2.99], [5.993, 8.473, 2.986], [5.998, 9.895, 0.999], [3.995, 5.642, 4.972], [3.991, 7.07, 6.962], [5.997, 8.48, 6.966], [5.997, 9.895, 4.972], [0.001, 0.022, 8.984], [0.004, 1.407, 10.952], [1.97, 2.801, 10.947], [1.993, 4.232, 8.961], [0.028, 11.299, 12.91], [0.005, 1.407, 14.924], [1.997, 2.824, 14.928], [1.993, 4.232, 12.934], [0.005, 5.656, 8.957], [0.005, 7.07, 10.951], [1.998, 8.497, 10.974], [1.993, 9.895, 8.961], [7.99, 5.649, 12.938], [0.005, 7.071, 14.924], [1.993, 8.503, 14.901], [1.994, 9.895, 12.933], [3.995, 11.298, 8.957], [3.99, 1.407, 10.951], [6.02, 2.794, 10.952], [5.997, 4.232, 8.961], [3.968, 11.276, 12.937], [3.991, 1.407, 14.924], [5.993, 2.817, 14.924], [5.997, 4.232, 12.934], [3.99, 5.648, 8.961], [3.99, 7.07, 10.951], [5.993, 8.473, 10.948], [5.998, 9.895, 8.961], [3.995, 5.642, 12.933], [3.991, 7.07, 14.924], [5.997, 8.48, 14.928], [5.997, 9.895, 12.934], [0.002, 11.241, 16.904], [0.013, 1.432, 18.865], [1.997, 2.861, 18.872], [2.011, 4.287, 16.897], [0.08, 0.085, 20.89], [0.014, 1.498, 22.891], [1.921, 2.941, 22.872], [1.982, 4.307, 20.889], [7.98, 5.649, 16.895], [0.009, 7.017, 18.901], [2.01, 8.426, 18.867], [1.986, 9.823, 16.898], [7.989, 5.704, 20.904], [0.009, 7.069, 22.865], [1.974, 8.448, 22.886], [1.978, 9.841, 20.892], [3.998, 11.155, 16.968], [3.981, 1.414, 18.857], [5.993, 2.859, 18.865], [5.985, 4.281, 16.898], [3.905, 11.298, 20.805], [3.989, 1.48, 22.883], [6.075, 2.942, 22.883], [6.009, 4.306, 20.891], [4.007, 5.629, 16.925], [3.985, 6.992, 18.873], [5.974, 8.355, 18.79], [6.008, 9.812, 16.901], [3.996, 5.68, 20.869], [3.984, 7.048, 22.885], [6.016, 8.377, 22.965], [6.004, 9.843, 20.89], [0.002, 11.241, 24.829], [0.013, 1.432, 26.789], [1.997, 2.861, 26.797], [2.011, 4.287, 24.821], [0.08, 0.085, 28.814], [0.014, 1.498, 30.815], [1.921, 2.941, 30.796], [1.982, 4.307, 28.814], [7.98, 5.649, 24.819], [0.009, 7.017, 26.825], [2.01, 8.426, 26.792], [1.986, 9.823, 24.823], [7.989, 5.704, 28.828], [0.009, 7.069, 30.789], [1.974, 8.448, 30.81], [1.978, 9.841, 28.817], [3.998, 11.155, 24.893], [3.981, 1.414, 26.781], [5.993, 2.859, 26.79], [5.985, 4.281, 24.822], [3.905, 11.298, 28.729], [3.989, 1.48, 30.807], [6.075, 2.942, 30.808], [6.009, 4.306, 28.815], [4.007, 5.629, 24.849], [3.985, 6.992, 26.797], [5.974, 8.355, 26.714], [6.008, 9.812, 24.825], [3.996, 5.68, 28.793], [3.984, 7.048, 30.809], [6.016, 8.377, 30.889], [6.004, 9.843, 28.814]]}, "superlattice_after_relaxing": {"cell_A": [[7.99, 0.0, 0.0], [0.0, 11.3, 0.0], [0.0, 0.0, 31.772]], "symbols": ["Ge", "Si", "Ge", "Ge", "Ge", "Ge", "Ge", "Ge", "Ge", "Ge", "Ge", "Ge", "Ge", "Ge", "Ge", "Si", "Ge", "Ge", "Ge", "Ge", "Ge", "Ge", "Ge", "Ge", "Ge", "Ge", "Ge", "Ge", "Ge", "Ge", "Ge", "Ge", "Ge", "Si", "Ge", "Ge", "Ge", "Ge", "Ge", "Ge", "Ge", "Ge", "Ge", "Ge", "Ge", "Ge", "Ge", "Si", "Ge", "Ge", "Ge", "Ge", "Ge", "Ge", "Ge", "Ge", "Ge", "Ge", "Ge", "Ge", "Ge", "Ge", "Ge", "Ge", "Ge", "Ge", "Ge", "Ge", "Ge", "Ge", "Si", "Ge", "Ge", "Ge", "Ge", "Si", "Si", "Si", "Si", "Ge", "Ge", "Ge", "Ge", "Si", "Ge", "Sn", "Si", "Ge", "Si", "Si", "Ge", "Si", "Si", "Ge", "Si", "Sn", "Ge", "Ge", "Ge", "Ge", "Ge", "Ge", "Si", "Ge", "Ge", "Ge", "Ge", "Si", "Si", "Si", "Si", "Ge", "Ge", "Ge", "Ge", "Si", "Ge", "Sn", "Si", "Ge", "Si", "Si", "Ge", "Si", "Si", "Ge", "Si", "Sn"], "positions_A": [[0.005, 0.031, 0.995], [0.004, 1.382, 2.988], [1.97, 2.775, 2.971], [1.968, 4.259, 1.015], [0.029, 11.289, 4.957], [0.005, 1.396, 6.97], [1.999, 2.812, 6.974], [2.0, 4.205, 4.965], [0.015, 5.712, 0.994], [0.006, 7.071, 3.018], [1.992, 8.492, 3.023], [1.971, 9.845, 0.973], [7.993, 5.618, 4.977], [0.006, 7.05, 6.963], [1.993, 8.489, 6.944], [1.998, 9.891, 4.981], [4.0, 11.202, 1.07], [3.996, 1.375, 3.012], [6.025, 2.78, 2.962], [6.029, 4.259, 0.98], [3.968, 11.275, 5.012], [3.991, 1.397, 6.992], [5.992, 2.806, 6.97], [5.994, 4.208, 4.962], [3.987, 5.636, 0.987], [3.995, 7.069, 2.979], [6.004, 8.471, 3.023], [6.027, 9.838, 1.005], [3.996, 5.63, 4.963], [3.99, 7.052, 6.967], [5.999, 8.462, 6.978], [5.994, 9.893, 4.999], [-0.0, 0.009, 8.993], [0.005, 1.396, 10.959], [1.967, 2.794, 10.955], [1.992, 4.222, 8.968], [0.025, 11.294, 12.918], [-0.007, 1.384, 14.948], [2.003, 2.788, 14.938], [1.989, 4.214, 12.952], [0.006, 5.644, 8.966], [0.006, 7.051, 10.966], [1.994, 8.484, 10.996], [1.992, 9.878, 8.975], [7.989, 5.643, 12.963], [-0.006, 7.079, 14.945], [1.999, 8.503, 14.943], [1.992, 9.882, 12.957], [3.995, 11.281, 8.976], [3.988, 1.4, 10.958], [6.021, 2.785, 10.972], [5.998, 4.222, 8.975], [3.968, 11.261, 12.928], [3.996, 1.375, 14.915], [5.98, 2.817, 14.98], [5.998, 4.216, 12.967], [3.989, 5.637, 8.977], [3.987, 7.053, 10.979], [5.994, 8.452, 10.958], [5.999, 9.875, 8.974], [3.993, 5.629, 12.973], [3.998, 7.055, 14.979], [5.987, 8.498, 14.935], [5.997, 9.885, 12.927], [-0.002, 11.231, 16.931], [0.014, 1.458, 18.863], [1.995, 2.891, 18.886], [2.032, 4.263, 16.879], [0.081, 0.095, 20.879], [0.015, 1.509, 22.882], [1.92, 2.952, 22.865], [1.976, 4.334, 20.897], [7.967, 5.596, 16.892], [0.009, 7.015, 18.872], [2.018, 8.433, 18.857], [2.004, 9.872, 16.924], [7.987, 5.734, 20.901], [0.007, 7.089, 22.861], [1.973, 8.463, 22.881], [1.974, 9.844, 20.884], [3.991, 11.252, 16.897], [3.974, 1.45, 18.838], [5.988, 2.874, 18.894], [5.953, 4.255, 16.918], [3.904, 11.296, 20.765], [3.99, 1.487, 22.851], [6.077, 2.953, 22.877], [6.012, 4.33, 20.902], [4.01, 5.639, 16.937], [3.982, 6.994, 18.88], [5.965, 8.358, 18.749], [5.981, 9.868, 16.895], [3.996, 5.695, 20.875], [3.984, 7.067, 22.88], [6.016, 8.395, 22.954], [6.009, 9.844, 20.862], [0.003, 11.255, 24.819], [0.013, 1.443, 26.782], [2.0, 2.869, 26.791], [2.013, 4.297, 24.815], [0.085, 0.088, 28.803], [0.025, 1.52, 30.788], [1.913, 2.978, 30.79], [1.986, 4.326, 28.799], [7.978, 5.66, 24.808], [0.008, 7.035, 26.81], [2.015, 8.437, 26.769], [1.986, 9.84, 24.809], [7.991, 5.712, 28.805], [0.017, 7.066, 30.767], [1.968, 8.449, 30.769], [1.98, 9.85, 28.793], [3.998, 11.172, 24.876], [3.984, 1.421, 26.779], [5.993, 2.868, 26.771], [5.983, 4.291, 24.81], [3.902, 11.314, 28.742], [3.984, 1.514, 30.82], [6.089, 2.943, 30.754], [6.009, 4.322, 28.784], [4.009, 5.639, 24.833], [3.988, 7.006, 26.769], [5.972, 8.376, 26.705], [6.008, 9.83, 24.813], [3.998, 5.694, 28.755], [3.979, 7.066, 30.755], [6.024, 8.362, 30.885], [6.004, 9.853, 28.822]]}, "run_times": ["r²SCAN+rVV10 relaxation of a strained layer in VASP, 2 runs (32 atoms): 1,449 to 1,799 s each on 16 vCPUs (AMD EPYC, Intel Xeon).", "r²SCAN and HSE06 levels of a strained layer in VASP, 2 runs (32 atoms): 1,844 to 3,511 s each on 16 vCPUs (AMD EPYC, Intel Xeon).", "r²SCAN levels of a strained layer, without and with spin–orbit coupling, in VASP, 2 runs (32 atoms): 944 to 1,286 s each on 16 vCPUs (AMD EPYC, Intel Xeon).", "r²SCAN relaxation of the superlattice in VASP (128 atoms): 1,472 s on 60 vCPUs (AMD EPYC)."]}